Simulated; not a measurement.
{"formula": "LiLuCl4", "space_group": "P2/c", "property": "refractive index and optical absorption", "method": {"name": "r²SCAN+rVV10 by independent particles, moved to HSE06's gap, without excitons, local fields, phonons or spin–orbit coupling", "program": "dft", "known_error": "In our tests on 54 crystals with direct gaps over 1.2 eV, it missed the refractive index measured below the gap by 3% on average, while Abbe numbers were about a quarter too high, and absorption near the edge was often only half the measured."}, "notes": ["The onsets rest on HSE06's gap, which is too narrow in such halides, and leave out excitons, which lower a real edge and so take back part of that error. In our tests on five, that gap lay from 1.5 eV under the measured edge of absorption to 0.3 above it.", "Coordinates of k are in the reciprocal axes of the conventional cell.", "The remaining notes are on the crystal's structure and ground state.", "The gap of a halide in r²SCAN+rVV10 is typically 25 to 35% too narrow, by our tests."], "caution": "The crystal's structure or ground state is in some doubt; see the notes after the results.", "values": {"refractive_index_at_long_wavelengths": 1.78, "electronic_permittivity": 3.17, "refractive_index_at_589_nm": 1.81, "refractive_index_at_589_nm_by_polarisation": {"at 31° from a": 1.79, "along b": 1.8, "at 32° from c": 1.82}, "birefringence_at_long_wavelengths": 0.024, "birefringence_at_589_nm": 0.026, "abbe_number": 43, "onset_of_direct_absorption_at_1_per_μm_eV": 6.38, "onset_above_band_gap_eV": 0.23, "onset_of_direct_absorption_at_10_per_μm_eV": 6.7, "direct_absorption_at_589_nm_per_μm": 0, "efficiency_of_an_ideal_solar_cell_0.5_μm_thick_by_direct_absorption_percent": 0.0}, "structure": {"cell": {"a": 5.931, "b": 7.297, "c": 6.428, "beta": 91.3}, "sites": [["Li", "2e", 0, 0.1175, 0.25], ["Lu", "2f", 0.5, 0.658, 0.25], ["Cl", "4g", 0.2373, 0.1163, 0.5759], ["Cl", "4g", 0.2595, 0.387, 0.0783]], "relaxed_in": "r²SCAN+rVV10", "starting_structure": "a calculated one, made by putting other elements into a structure from the Materials Project or the Crystallography Open Database and relaxing it with the learned potential PET-OMat"}, "ground_state": {"method": "r²SCAN+rVV10", "program": "dft", "energy_above_hull_meV_per_atom": 5, "magnetic_order": "none"}, "notes_on_the_results": {"notes": ["Every transition is moved up by 0.95 eV, which makes the least direct gap 6.30 eV, as in HSE06. The band gap in HSE06 is 6.16 eV, and without phonons nothing is absorbed between the two.", "The transition across r²SCAN+rVV10's least direct gap, at a point near k = (0.07, 0, 0.4), is weak: its Kane energy 2|p|²/m is 0.16 eV, as a mean over polarisations. The first transition at that point whose mean Kane energy is 1 eV or more lies 0.98 eV higher.", "Some polarisation reaches 1 per μm at 6.32 eV, and at 6.59 eV all of them do, a spread of 0.27 eV. The first polarisation lies at 17° from a and the last at 10° from c, 84° apart.", "Up to 13 eV, the mean ε₂, smoothed by 0.1 eV, has peaks of 4.7 at 7.4 eV and 4.9 at 10.2 eV.", "The remaining notes are on the crystal's structure and ground state.", "The crystal's relaxation moved far from the starting structure."]}, "run_times": {"this_property": ["HSE06 single point with band energies (12 atoms, 24 k-points, bands at 6 k-points): 16 s on 16 vCPUs (Intel Xeon).", "r²SCAN+rVV10 single point with independent-particle optics (12 atoms, 60 k-points, 118 bands, k·p interpolation between the k-points): 83 s on 4 vCPUs (Intel Xeon).", "r²SCAN+rVV10 single point with independent-particle optics (12 atoms, 60 k-points, 1 k-point for the optics, 40 empty bands): 34 s on 4 vCPUs (Intel Xeon).", "Together these used 12 vCPU-minutes."]}}